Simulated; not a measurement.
{"material": "amorphous SiO₂/largely crystalline HfO₂ with an oxide layer of 75% Ti and 25% Be", "family": "dipole layers between amorphous silica and largely crystalline hafnia", "design": {"dopant": "Ti", "codopant": "Be", "share": 25}, "added_cations_1e14_per_cm2": {"Be": 1.81, "Ti": 5.44}, "method": "Learned potentials made this structure. NEP89 quenched the two films, and PET-MAD relaxed them, and then, with every mass set to 25 u, melted the middle of the stack at 5000 K, held it at 3200 K for 4.5 ps, cooled it to 1400 K in 9 ps and then to 100 K, and relaxed it. r²SCAN at 500 eV (PAW, Γ point, dipole correction) then relaxed it for up to 12 steps, towards 0.12 eV/Å. Atoms tagged 0 stayed where the potentials put them, and those tagged 2 moved as one body. The undoped stacks' and crystalline oxides' values were calculated beforehand in the DFT code, with the same PAW files. A threshold shift is the vacuum step of a blank, which is the same stack with a layer of HfO₂, less this stack's.", "check_against_measurements": "This method missed its check: for six elements, differences between mean shifts were 0.32 V off, where 0.25 was allowed and predicting no change gives 0.44. That supports a large change's direction, and not its size. The other quantities are unchecked. No measured shift was compared for Be. Measured with Ti alone, in other stacks: about +0.25 V for 1 nm of its oxide (Maeng et al., Applied Physics Letters 96, 082905, 2010).", "limits": "There is no silicon channel, gate metal or fixed charge, and the layer was put at the interface by hand. The potentials have no explicit long-range electrostatics. PET-MAD's energies favour large dipoles more than r²SCAN's do, so it probably exaggerates differences between layers. The slab's free faces can set its gap. The melt's height is fixed by an assumed volume for each oxide, which the added thickness mostly repeats.", "note": "This is one small glass. Its step scatters from glass to glass by 0.6 to 1.2 V, depending on the layer, so only the mean of many is a prediction. A state's shares are as the DFT code divides it among the atoms, and another division would give other shares.", "zero_of_the_shifts": "The blank only adds HfO₂ to HfO₂, which should shift nothing, yet its vacuum step lies 0.26 ± 0.05 V from that of the stack with no layer, for an unknown cause. So the zero of these shifts is unsure by about that much, and those from the blank were mostly more negative than the measured ones. This layer's mean shift is negative from the blank and positive from the stack with no layer, so the calculation doesn't show which way it moves a threshold.", "threshold_shift_of_all_cells_V": {"mean": -0.066, "standard_error": 0.066, "cells": 126, "mean_from_the_stack_with_no_layer": 0.199}, "r2SCAN": {"vacuum_step_hafnia_less_silica_eV": -2.181, "slab_gap_eV": 3.794, "highest_filled_state_shares": {"O": 0.96, "Si": 0.02, "Hf": 0.0, "Ti": 0.01, "Be": 0.0}, "lowest_empty_state_shares": {"O": 0.22, "Si": 0.0, "Hf": 0.02, "Ti": 0.76, "Be": 0.0}, "threshold_shift_V": 0.815, "largest_force_left_eV_per_angstrom": 0.102, "dopants": {"Be": {"effective_coordination_number": 2.88, "oxygen_bond_angstrom": 1.55, "share_of_its_oxygens_on_Si": 0.33, "share_of_its_oxygens_on_Hf": 0.83}, "Ti": {"effective_coordination_number": 4.18, "oxygen_bond_angstrom": 1.852, "share_of_its_oxygens_on_Si": 0.39, "share_of_its_oxygens_on_Hf": 0.28}}, "Si_O_Si_bridges": 43, "oxygens_on_one_Si": 10, "O_O_bonds": 0}, "structure_from_the_learned_potentials": {"cell_angstrom": [10.5, 10.5, 29.0], "elements": "O O O O O Si Si O Si Si Si Si O O O O O O Si O O O Si O Si Si O Si Si O O O O O O Si O O O O Si O O O O Si Si Si O O O Si Si Si O O O O O O O Si O O O Si O O Si Si O O Hf O O O Hf Hf O O O O Hf O O Hf O O Hf O Hf O O O Hf O O O O O Hf Hf O O O O O O O Hf O O O O O O O Hf Hf Hf Hf O O O O O Hf O O Hf Hf O O Hf Hf O O Hf Hf O Hf Hf O O O O O Ti O O O Ti O Ti O O O O O O Ti Ti Be Ti O Be", "tags": "0001110111010010110000111011001110100011000101001010110000100111100011111221121121211121112222111222211222222112111211222111222222121121121112211111111111111111111111", "positions_angstrom": [[0.65, 7.372, 8.817], [7.923, 1.244, 9.046], [8.606, 9.774, 6.033], [4.583, 3.881, 14.914], [4.332, 7.882, 9.8], [8.273, 6.414, 10.022], [7.054, 9.508, 6.476], [7.237, 5.935, 11.183], [8.064, 2.838, 9.416], [6.123, 4.735, 11.12], [3.577, 5.791, 7.408], [3.493, 7.974, 15.004], [9.646, 9.429, 8.341], [1.666, 3.479, 5.481], [8.97, 7.837, 10.326], [0.365, 2.667, 7.579], [1.11, 3.824, 11.306], [2.537, 6.69, 11.234], [6.63, 6.561, 7.211], [2.725, 1.775, 7.103], [2.504, 6.864, 6.809], [7.392, 6.573, 8.656], [10.36, 2.907, 14.834], [1.492, 1.233, 11.576], [10.037, 4.134, 11.008], [6.426, 0.661, 8.783], [5.406, 0.131, 9.929], [1.732, 2.649, 12.289], [10.016, 9.482, 6.773], [9.395, 3.806, 5.708], [9.406, 2.825, 10.303], [9.528, 5.35, 10.039], [5.408, 9.102, 11.949], [0.58, 0.2, 6.59], [7.961, 5.869, 14.192], [1.262, 1.297, 7.592], [8.175, 3.65, 8.021], [7.003, 2.709, 5.782], [6.811, 3.494, 10.278], [4.816, 5.357, 10.42], [0.353, 3.848, 6.432], [1.536, 0.612, 9.021], [5.041, 6.431, 7.5], [3.107, 9.902, 10.815], [3.737, 4.37, 6.662], [2.193, 6.595, 12.821], [5.783, 1.675, 6.091], [3.136, 2.977, 6.097], [9.363, 4.351, 12.463], [4.432, 2.27, 5.364], [3.297, 6.84, 16.11], [7.929, 3.869, 6.435], [3.624, 6.39, 10.073], [1.675, 0.042, 10.521], [6.676, 9.743, 8.049], [6.801, 7.912, 6.306], [5.627, 1.62, 7.726], [6.175, 0.134, 5.65], [5.582, 4.328, 12.59], [0.434, 5.36, 7.049], [0.163, 8.031, 6.356], [10.223, 8.512, 9.551], [0.539, 9.383, 10.638], [4.393, 0.275, 14.086], [2.527, 7.929, 13.706], [0.928, 6.899, 7.262], [2.892, 5.455, 8.84], [7.207, 5.324, 6.324], [4.594, 9.34, 10.573], [4.155, 4.122, 13.407], [3.286, 2.968, 12.625], [3.179, 5.431, 13.373], [10.262, 2.471, 18.282], [1.536, 0.058, 21.623], [10.281, 8.163, 23.633], [8.512, 6.338, 18.093], [6.764, 7.601, 18.354], [3.284, 1.474, 22.106], [9.936, 7.909, 16.072], [10.268, 1.179, 19.958], [6.785, 0.104, 23.578], [1.499, 0.966, 17.965], [10.282, 6.723, 22.11], [6.816, 9.117, 19.804], [8.583, 3.587, 17.947], [8.553, 4.965, 19.544], [5.032, 7.837, 21.819], [5.03, 0.988, 17.964], [1.518, 10.323, 19.591], [3.18, 1.69, 16.276], [5.033, 9.31, 23.208], [8.544, 5.309, 21.624], [3.283, 0.105, 23.579], [8.53, 7.835, 21.822], [3.326, 2.418, 18.305], [3.292, 1.148, 19.957], [6.274, 10.266, 15.635], [6.779, 8.163, 23.636], [5.033, 2.589, 21.816], [6.784, 5.354, 23.578], [5.033, 4.06, 23.207], [1.552, 5.091, 19.494], [0.597, 6.404, 13.023], [10.286, 5.354, 23.583], [3.283, 5.355, 23.581], [3.284, 8.165, 23.634], [8.544, 0.057, 21.624], [1.535, 5.307, 21.624], [10.285, 0.103, 23.581], [10.137, 7.511, 18.077], [1.587, 3.562, 18.052], [8.534, 2.586, 21.821], [3.328, 6.417, 19.886], [3.054, 9.128, 19.273], [1.477, 6.637, 18.075], [1.532, 7.836, 21.823], [10.266, 6.412, 19.968], [3.48, 7.457, 18.009], [3.282, 6.725, 22.108], [6.781, 6.724, 22.11], [1.534, 9.31, 23.209], [6.784, 6.374, 20.015], [6.758, 3.839, 19.655], [0.338, 2.109, 16.172], [5.038, 0.062, 21.623], [10.285, 2.913, 23.63], [8.534, 9.309, 23.208], [6.782, 2.914, 23.632], [1.536, 2.586, 21.819], [1.536, 4.059, 23.208], [8.506, 10.287, 19.473], [3.286, 2.914, 23.633], [6.517, 2.39, 16.115], [5.057, 4.97, 19.532], [6.782, 1.476, 22.108], [10.315, 3.903, 19.764], [7.001, 0.736, 13.315], [8.537, 4.059, 23.208], [5.03, 10.185, 19.485], [6.774, 1.136, 19.912], [6.868, 2.379, 18.19], [10.285, 1.473, 22.107], [5.034, 5.31, 21.622], [3.353, 3.891, 19.756], [10.406, 4.511, 15.119], [10.407, 9.146, 19.289], [8.362, 8.94, 17.834], [4.465, 0.276, 15.874], [4.987, 3.566, 17.723], [8.838, 2.517, 14.523], [8.542, 1.13, 18.008], [7.604, 1.254, 14.945], [5.15, 6.26, 18.023], [5.897, 9.817, 13.57], [8.921, 0.041, 15.431], [0.927, 2.549, 13.686], [3.329, 9.314, 15.985], [5.006, 7.928, 14.354], [5.114, 8.764, 18.004], [6.999, 7.46, 16.269], [8.445, 8.891, 15.856], [6.692, 7.087, 14.575], [1.68, 1.419, 16.464], [9.692, 5.507, 13.792], [7.562, 8.558, 14.05], [5.3, 3.388, 16.106]]}, "structure_after_r2SCAN": {"cell_angstrom": [10.5, 10.5, 29.0], "elements": "O O O O O Si Si O Si Si Si Si O O O O O O Si O O O Si O Si Si O Si Si O O O O O O Si O O O O Si O O O O Si Si Si O O O Si Si Si O O O O O O O Si O O O Si O O Si Si O O Hf O O O Hf Hf O O O O Hf O O Hf O O Hf O Hf O O O Hf O O O O O Hf Hf O O O O O O O Hf O O O O O O O Hf Hf Hf Hf O O O O O Hf O O Hf Hf O O Hf Hf O O Hf Hf O Hf Hf O O O O O Ti O O O Ti O Ti O O O O O O Ti Ti Be Ti O Be", "tags": "0001110111010010110000111011001110100011000101001010110000100111100011111221121121211121112222111222211222222112111211222111222222121121121112211111111111111111111111", "positions_angstrom": [[0.65, 7.372, 8.817], [7.923, 1.244, 9.046], [8.606, 9.774, 6.033], [4.622, 3.699, 14.888], [4.32, 7.845, 9.766], [8.275, 6.404, 10.023], [7.054, 9.508, 6.476], [7.239, 5.929, 11.189], [8.084, 2.831, 9.406], [6.141, 4.716, 11.113], [3.577, 5.791, 7.408], [3.487, 7.798, 14.972], [9.646, 9.429, 8.341], [1.666, 3.479, 5.481], [8.969, 7.828, 10.328], [0.365, 2.667, 7.579], [1.135, 3.79, 11.303], [2.578, 6.612, 11.255], [6.63, 6.561, 7.211], [2.725, 1.775, 7.103], [2.504, 6.864, 6.809], [7.392, 6.573, 8.656], [10.374, 2.74, 14.815], [1.489, 1.188, 11.575], [10.06, 4.095, 10.998], [6.426, 0.661, 8.783], [5.419, 0.108, 9.934], [1.762, 2.604, 12.267], [10.016, 9.482, 6.773], [9.395, 3.806, 5.708], [9.452, 2.807, 10.248], [9.534, 5.342, 10.076], [5.402, 8.983, 11.894], [0.58, 0.2, 6.59], [7.931, 5.683, 14.13], [1.262, 1.297, 7.592], [8.175, 3.65, 8.021], [7.003, 2.709, 5.782], [6.846, 3.478, 10.292], [4.842, 5.315, 10.386], [0.353, 3.848, 6.432], [1.536, 0.612, 9.021], [5.041, 6.431, 7.5], [3.113, 9.87, 10.776], [3.737, 4.37, 6.662], [2.188, 6.459, 12.818], [5.783, 1.675, 6.091], [3.136, 2.977, 6.097], [9.366, 4.211, 12.459], [4.432, 2.27, 5.364], [3.317, 6.636, 16.057], [7.929, 3.869, 6.435], [3.643, 6.352, 10.067], [1.679, 0.014, 10.506], [6.676, 9.743, 8.049], [6.801, 7.912, 6.306], [5.627, 1.62, 7.726], [6.175, 0.134, 5.65], [5.595, 4.321, 12.588], [0.434, 5.36, 7.049], [0.163, 8.031, 6.356], [10.218, 8.506, 9.546], [0.544, 9.362, 10.635], [4.364, 0.101, 14.004], [2.47, 7.789, 13.723], [0.928, 6.899, 7.262], [2.892, 5.455, 8.84], [7.207, 5.324, 6.324], [4.593, 9.3, 10.529], [4.181, 4.024, 13.395], [3.33, 2.891, 12.569], [3.184, 5.317, 13.403], [10.249, 2.103, 18.248], [1.535, -0.406, 21.582], [10.28, 7.7, 23.592], [8.514, 5.98, 18.028], [6.768, 7.233, 18.293], [3.282, 1.011, 22.065], [9.947, 7.631, 16.026], [10.276, 0.77, 19.921], [6.784, -0.359, 23.536], [1.486, 0.619, 17.893], [10.28, 6.26, 22.068], [6.822, 8.716, 19.762], [8.575, 3.228, 17.904], [8.546, 4.591, 19.483], [5.031, 7.374, 21.778], [5.014, 0.652, 17.926], [1.518, 9.956, 19.527], [3.159, 1.477, 16.236], [5.032, 8.847, 23.166], [8.543, 4.846, 21.582], [3.282, -0.358, 23.538], [8.529, 7.372, 21.78], [3.322, 2.064, 18.29], [3.278, 0.741, 19.916], [6.232, 10.051, 15.57], [6.778, 7.7, 23.594], [5.031, 2.126, 21.774], [6.783, 4.89, 23.537], [5.032, 3.597, 23.165], [1.543, 4.708, 19.451], [0.596, 6.227, 12.996], [10.285, 4.891, 23.542], [3.282, 4.892, 23.54], [3.283, 7.702, 23.592], [8.543, -0.406, 21.582], [1.534, 4.844, 21.582], [10.284, -0.36, 23.54], [10.146, 7.137, 18.0], [1.589, 3.211, 18.035], [8.532, 2.123, 21.78], [3.33, 6.005, 19.849], [3.032, 8.74, 19.21], [1.482, 6.261, 18.033], [1.531, 7.372, 21.781], [10.255, 6.003, 19.913], [3.486, 7.088, 17.982], [3.28, 6.262, 22.067], [6.779, 6.261, 22.068], [1.532, 8.847, 23.167], [6.791, 5.965, 19.96], [6.748, 3.435, 19.62], [0.335, 1.884, 16.128], [5.037, -0.402, 21.581], [10.284, 2.45, 23.589], [8.532, 8.846, 23.167], [6.78, 2.451, 23.591], [1.535, 2.123, 21.778], [1.534, 3.596, 23.167], [8.514, 9.892, 19.429], [3.284, 2.45, 23.591], [6.515, 2.134, 16.079], [5.057, 4.588, 19.477], [6.781, 1.013, 22.066], [10.302, 3.504, 19.73], [7.012, 0.565, 13.28], [8.535, 3.596, 23.166], [5.036, 9.808, 19.427], [6.755, 0.722, 19.866], [6.858, 2.01, 18.16], [10.283, 1.01, 22.065], [5.033, 4.847, 21.58], [3.357, 3.491, 19.748], [10.332, 4.337, 15.143], [10.428, 8.756, 19.216], [8.366, 8.592, 17.797], [4.445, 0.086, 15.79], [4.966, 3.237, 17.699], [8.88, 2.279, 14.456], [8.534, 0.772, 17.998], [7.625, 1.048, 14.901], [5.154, 5.899, 17.976], [5.887, 9.66, 13.518], [8.892, -0.199, 15.447], [0.993, 2.501, 13.687], [3.326, 9.128, 15.944], [4.983, 7.763, 14.291], [5.112, 8.401, 17.97], [6.993, 7.223, 16.199], [8.46, 8.628, 15.822], [6.675, 6.906, 14.482], [1.664, 1.174, 16.421], [9.688, 5.356, 13.791], [7.557, 8.378, 13.996], [5.295, 3.14, 16.081]]}, "run_times": ["melt and quench of 2 cells with the learned potential PET-MAD, 64 runs (166 atoms): 2,324 to 5,666 s each on 4 vCPUs (AMD EPYC, Intel Xeon).", "r²SCAN relaxation, 128 runs (166 atoms): 115 to 806 s each on 16 vCPUs (AMD EPYC, Intel Xeon).", "HSE06 single point, 4 runs (166 atoms): 637 to 804 s each on 16 vCPUs (AMD EPYC, Intel Xeon)."]}